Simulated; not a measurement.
{"formula": "SrCaTi2N4", "space_group": "P4mm", "property": "Raman spectrum", "method": {"name": "harmonic modes at Γ, from force constants, Born charges and Raman tensors by perturbation theory in r²SCAN, with Placzek's formula for a powder's areas at 532 nm and 300 K, off resonance", "program": "The DFT code, with our own scripts for the modes, their symmetries and their areas", "known_error": "In our tests on 40 insulators, half of 110 measured Raman lines were met within 1.4%, and nine in ten within 7%; the line of largest area was the one that is measured strongest in 8 of 10 crystals (whose spectra we took from memory), and no efficiency was set against a measured one."}, "notes": ["Strongest means of largest area. Widths aren't calculated, and a narrow line may stand taller.", "Only a few kinds of bond are examined in naming a mode's motion, so it may also stretch others.", "Stability away from Γ wasn't calculated.", "The remaining notes are on the crystal's structure and ground state.", "The gap in r²SCAN is typically 20 to 30% too narrow, by our tests."], "caution": "Some of these results are doubtful; see the notes after them.", "structure": {"cell": {"a": 3.834, "c": 7.605}, "sites": [["Sr", "1a", 0, 0, 0], ["Ca", "1b", 0.5, 0.5, 0.3117], ["Ti", "1a", 0, 0, 0.5708], ["Ti", "1b", 0.5, 0.5, 0.7496], ["N", "1a", 0, 0, 0.3311], ["N", "1b", 0.5, 0.5, 0.9914], ["N", "2c", 0.5, 0, 0.6618]], "relaxed_in": "r²SCAN", "starting_structure": "a calculated one from the Open Quantum Materials Database"}, "values": {"lines_allowed_by_symmetry": 14, "strongest_line_cm-1": 836, "strongest_line_percent_of_area": 24, "strongest_line_efficiency_1e-9_per_cm_per_sr": 1200, "total_efficiency_1e-9_per_cm_per_sr": 5200, "lines": [{"frequency_cm-1": 114, "symmetry": "E", "area_percent_of_strongest": 2, "kinetic_energy_and_motion": "Ca 59%, N 21%, Ti 16%"}, {"frequency_cm-1": 134, "symmetry": "E", "area_percent_of_strongest": 8, "kinetic_energy_and_motion": "Sr 61%, Ca 24%"}, {"frequency_cm-1": 176, "symmetry": "A1", "area_percent_of_strongest": 3, "kinetic_energy_and_motion": "Sr 51%, N 25%, Ti 20%"}, {"frequency_cm-1": 213, "symmetry": "A1", "area_percent_of_strongest": 8, "kinetic_energy_and_motion": "Ca 80%, Sr 16%"}, {"frequency_cm-1": 221, "symmetry": "E", "area_percent_of_strongest": 7, "kinetic_energy_and_motion": "N 71%, Ti 26%"}, {"frequency_cm-1": 292, "symmetry": "E", "area_percent_of_strongest": 14, "kinetic_energy_and_motion": "N 74%, Ti 24%"}, {"frequency_cm-1": 312, "symmetry": "B1", "area_percent_of_strongest": 83, "kinetic_energy_and_motion": "N 100%"}, {"frequency_cm-1": 329, "symmetry": "A1", "area_percent_of_strongest": 57, "kinetic_energy_and_motion": "Ti 80%, N 20%"}, {"frequency_cm-1": 367, "symmetry": "E", "area_percent_of_strongest": 58, "kinetic_energy_and_motion": "Ti 56%, N 43%"}, {"frequency_cm-1": 448, "symmetry": "E", "area_percent_of_strongest": "<1", "kinetic_energy_and_motion": "N 68%, Ti 32%; stretches Ti–N"}, {"frequency_cm-1": 561, "symmetry": "A1", "area_percent_of_strongest": "<1", "kinetic_energy_and_motion": "N 71%, Ti 26%"}, {"frequency_cm-1": 672, "symmetry": "E", "area_percent_of_strongest": 77, "kinetic_energy_and_motion": "N 98%; stretches Ti–N"}, {"frequency_cm-1": 695, "symmetry": "A1", "area_percent_of_strongest": "<1", "kinetic_energy_and_motion": "N 81%, Ti 19%; stretches Ti–N"}, {"frequency_cm-1": 836, "symmetry": "A1", "area_percent_of_strongest": 100, "kinetic_energy_and_motion": "N 80%, Ti 19%; stretches Ti–N"}], "optical_modes_by_where_symmetry_allows_them": {"Raman": "B1", "Raman and infrared": "6A1 + 7E"}, "mean_electronic_permittivity": 7.36}, "ground_state": {"method": "r²SCAN", "program": "dft", "energy_above_hull_meV_per_atom": 10, "magnetic_order": "none"}, "notes_on_the_results": {"notes": ["The line at 312 cm⁻¹ is 83% as strong as the strongest, so a small error could make them change places.", "In the vibration at 836 cm⁻¹, with the largest move of an atom taken as 0.1 Å, the first-order changes of length include −0.01 to +0.13 Å for Ti–N (1.82 to 2.04 Å long, and changing most at 1.82), −0.07 to −0.01 Å for Ca–N (2.44 to 2.71 Å long, and changing most at 2.44) and −0.10 to 0.00 Å for Sr–N (2.52 to 2.71 Å long, and changing most at 2.52).", "For the three strongest lines, the sites with at least 15% of the kinetic energy are: N1 (52%) and N2 (28%) in the A1 line at 836 cm⁻¹; N3 (100%) in the B1 line at 312 cm⁻¹; N3 (98%) in the E line at 672 cm⁻¹. An element's sites are numbered in the structure's order.", "With a least direct gap of only 1.17 eV in r²SCAN, the Raman strengths are rough, and in our test a gap of 1.2 eV gave ZnO the wrong strongest line. They grow fast as a gap narrows, so any error in the gap shows in them, and a laser of 2.33 eV that is near the real gap, or above it, gives other strengths, by resonance.", "Polar modes are given at their transverse frequencies, with only the Raman area that is scattered within about 15 cm⁻¹ of those. Their longitudinal and oblique waves scatter at other frequencies, up to 872 cm⁻¹, and are left out of the lines, the total and the shares."]}, "run_times": {"this_property": ["r²SCAN DFPT Γ-point phonons, permittivity and Born charges with their ground state (8 atoms, 192 k-points, further k-points of its own for the field's response): 24 s on 16 vCPUs (AMD EPYC).", "r²SCAN DFPT Raman tensors and χ⁽²⁾ with their ground state (8 atoms, 108 k-points, 726-point k-mesh for the density and further k-points of its own for the field's response): 3.7 min on 16 vCPUs (Intel Xeon).", "Together these used 65 vCPU-minutes."]}}